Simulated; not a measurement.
{"formula": "C24H20Cl2N4", "space_group": "P-1", "property": "spin–orbit splittings at the band edges", "method": {"name": "r²SCAN with spin–orbit coupling", "program": "dft", "known_error": "In our tests on 11 semiconductors with no atom heavier than tellurium, r²SCAN's split-off energies were typically 5% under the measured ones (in Carrier and Wei, arXiv:cond-mat/0403409), while its gaps are usually too narrow, and its spin splittings have had only one test against measurement (Sakano et al., arXiv:1205.3005)."}, "notes": ["The bands, and so the gap, were made self-consistent with spin–orbit coupling, with no atom moved.", "The crystal has an inversion, which with time reversal keeps every level twofold, so no band's spins are split.", "Coordinates of k are in the reciprocal axes of the conventional cell.", "The remaining notes are on the crystal's structure and ground state.", "In a crystal of molecules, the gap in r²SCAN+rVV10 was typically 35 to 45% narrower than by G₀W₀ in our tests."], "structure": {"cell": {"a": 4.2, "b": 7.043, "c": 16.862, "alpha": 84.42, "beta": 85.28, "gamma": 76.84}, "sites": [["C", "2i", 0.0316, 0.2781, 0.329], ["C", "2i", 0.0251, 0.8941, 0.6995], ["C", "2i", 0.1156, 0.5471, 0.7107], ["C", "2i", 0.1913, 0.8113, 0.0725], ["C", "2i", 0.23, 0.2725, 0.3969], ["C", "2i", 0.3021, 0.5444, 0.7763], ["C", "2i", 0.3409, 0.4421, 0.0933], ["C", "2i", 0.3302, 0.728, 0.8004], ["C", "2i", 0.3628, 0.6259, 0.1168], ["C", "2i", 0.446, 0.4062, 0.4953], ["C", "2i", 0.4583, 0.3696, 0.8187], ["C", "2i", 0.489, 0.2694, 0.1333], ["H", "2i", -0.0106, 0.2161, 0.9653], ["H", "2i", 0.083, 0.4112, 0.691], ["H", "2i", 0.1977, 0.4388, 0.0429], ["H", "2i", 0.0673, 0.9181, 0.1142], ["H", "2i", 0.3649, 0.8774, 0.0334], ["H", "2i", 0.2887, 0.3748, 0.5479], ["H", "2i", 0.3519, 0.127, 0.4222], ["H", "2i", 0.3399, 0.7168, 0.5072], ["H", "2i", 0.4355, 0.2312, 0.7989], ["H", "2i", 0.4651, 0.1292, 0.116], ["N", "2i", 0.1919, 0.9006, 0.7604], ["N", "2i", 0.2575, 0.4282, 0.4255], ["Cl", "2i", 0.1306, 0.88, 0.3516]], "relaxed_in": "r²SCAN+rVV10", "starting_structure": "a measured one from the Crystallography Open Database"}, "values": {"r²SCAN_gap_without_the_coupling_eV": 2.54, "r²SCAN_gap_with_the_coupling_eV": 2.54, "valence_top_at": "zone-boundary point k = (0.5, 0.5, 0.5)", "conduction_bottom_at": "near k = (0.1, 0, −0.46)", "valence_spin_splitting_meV": 0, "valence_spin_splitting_coefficient_α_eV_Å": 0, "conduction_spin_splitting_meV": 0, "conduction_spin_splitting_coefficient_α_eV_Å": 0}, "ground_state": {"method": "r²SCAN+rVV10", "program": "dft", "energy_above_hull_meV_per_atom": 251, "magnetic_order": "none"}, "notes_on_the_results": {"notes": ["Without the coupling, neither edge is a threefold level that lies clear of the other bands, so no split-off energy is given.", "The remaining notes are on the crystal's structure and ground state.", "Its volume ends 8% smaller than in the measured structure from which it began. The calculation leaves out thermal and zero-point expansion."]}, "run_times": {"this_property": ["r²SCAN single point, 2 runs (50 atoms): 7 s (24 k-points) and 29 s (84 k-points) on 16 vCPUs.", "r²SCAN single point with band energies, 3 runs (50 atoms, 24 k-points): from 10 s (bands at 44 k-points) to 15 s (bands at 84 k-points) on 16 vCPUs, summing to 36 s.", "r²SCAN+SOC single point with band energies (50 atoms, 24 k-points, with a search for the band edges over many further k-points): 20 s on 16 vCPUs (AMD EPYC).", "Together these used 25 vCPU-minutes."]}}